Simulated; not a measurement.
{"material": "AlN with Mg on 37.5% of the cation sites and Mo on 12.5% of the cation sites, stress-free", "series": ["AlN with 3n Mg on cation sites and n Mo on cation sites, in a cell of 48 formula units, stress-free: the number n changes"], "method": "Plane-wave PAW DFT in our DFT code, with static nuclei, in a neutral periodic cell of 48 formula units, Al24Mg18Mo6N48. Structures were searched with the learned potential PET-MAD, which also proposed the steps, and relaxed on r²SCAN+rVV10's forces at the k-point (¼, ¼, ¼). Values in r²SCAN, PBEsol and LDA are each relaxed again in that functional, on its own lattice, and HSE06's are single points on the r²SCAN+rVV10 structures. Energies, gaps and charges are taken on four k-points that include Γ, after a search for lower electronic states, which also tries spin in the main method, and in the others if the gap is narrow. A gap is between the last filled and the first empty level there, a defect's included. The smooth cutoff is centred at 570 eV, or 510 eV in HSE06. The cell's size and c/a are free, and it keeps its hexagonal or cubic shape. The cations are in one fixed quasi-random arrangement. Coordinations are Hoppe's effective ones, with their weighted bond lengths. The layered structure is the wurtzite's own cell, relaxed with each column's mean buckling held at zero, so it needn't be a minimum. Rock salt and zinc blende have a quasi-random arrangement of their own. Two cells' levels are lined up by the mean electrostatic potential at their N atoms. There is no vibrational, surface or interface energy.", "known_errors": ["The checks against measurements give mean differences, for r²SCAN+rVV10 unless another method is named. Our marks were set beforehand. A value's is in brackets, and changes between compositions or stresses have to be within 50% of their size, with 80% going the right way.", "The lattice constant a, against AlScN and GaScN films: 0.8% off on 13 values (mark 1%); the changes are 31% off; 9 of 9 go the right way. This met our marks.", "The ratio c/a, against AlScN, AlBN, GaScN and ZnMgO films: 0.9% off on 20 values (mark 1.5%); the changes are 33% off; 12 of 12 go the right way. This met our marks.", "The HSE06 gap, against AlScN, AlBN, AlYN and ZnMgO films: 12% off on 13 values (mark 10%); the changes are 39% off; 7 of 8 go the right way. This missed our marks.", "The dopant's share past which rock salt is lower than wurtzite, against where it first appears in films: 33% off on 4 values (mark 25%). This missed our marks. It's 49% against 35 to 40% in AlScN, 37% against 58% in ZnMgO, and 19% against 30% in AlCrN.", "Other dopants weren't checked, nor the effects of vacancies or strain.", "VASP's r²SCAN+rVV10 differs by 1% on 7 energies (of 339 meV per formula unit on average).", "In undoped crystals, on 33 energies (of 350 meV per formula unit on average), the differences from the RPA are 3% for r²SCAN+rVV10, 5% for r²SCAN, 9% for PBEsol, 6% for LDA and 4% for HSE06.", "A doped cell's stress-free phases are searched twice, the second time harder. So a lower form may remain.", "Another quasi-random arrangement of the dopants changed 36 energies between phases by 5% on average, and 27 meV per formula unit at most."], "doubts": ["Some of these results are doubtful; see the notes after them."], "energy_over_the_wurtzite_phase_meV_per_formula_unit": {"layered hexagonal (held flat)": {"r²SCAN+rVV10": 13.1, "r²SCAN": 24.4, "PBEsol": -6.0, "LDA": -20.4, "HSE06": 27.6, "methods_agree_on_the_sign": "no"}, "rock salt": {"r²SCAN+rVV10": -7.0, "r²SCAN": 35.8, "PBEsol": -59.4, "LDA": -89.2, "HSE06": 11.4, "methods_agree_on_the_sign": "no"}, "zinc blende": {"r²SCAN+rVV10": 6.7, "r²SCAN": 5.3, "PBEsol": 6.2, "LDA": 10.3, "HSE06": 3.2, "methods_agree_on_the_sign": "yes"}}, "lowest_of_these": {"r²SCAN+rVV10": "rock salt", "r²SCAN": "wurtzite", "PBEsol": "rock salt", "LDA": "rock salt", "HSE06": "wurtzite"}, "changes": {"from": "AlN, stress-free", "the layered hexagonal (held flat) phase's energy over the wurtzite phase's, in meV per formula unit": {"r²SCAN+rVV10": -204.3, "r²SCAN": -203.0, "PBEsol": -190.7, "LDA": -201.6, "HSE06": -188.3, "methods_agree_on_the_sign": "yes"}, "the rock salt phase's energy over the wurtzite phase's, in meV per formula unit": {"r²SCAN+rVV10": -307.9, "r²SCAN": -306.4, "PBEsol": -268.1, "LDA": -283.2, "HSE06": -279.0, "methods_agree_on_the_sign": "yes"}, "the zinc blende phase's energy over the wurtzite phase's, in meV per formula unit": {"r²SCAN+rVV10": -41.2, "r²SCAN": -43.0, "PBEsol": -38.3, "LDA": -34.8, "HSE06": -49.1, "methods_agree_on_the_sign": "yes"}, "the wurtzite phase's gap, in eV": {"r²SCAN+rVV10": -4.89, "r²SCAN": -4.9, "PBEsol": -4.11, "LDA": -4.42, "HSE06": -5.23, "methods_agree_on_the_sign": "yes"}, "the wurtzite phase's last filled and first empty levels, in eV": {"HSE06": [1.8, -3.43]}}, "phases": {"wurtzite": {"search": "PET-MAD relaxed 51 starts, of which 51 kept this phase, and r²SCAN+rVV10 refined 3.", "r²SCAN+rVV10": {"a_A": 3.265, "c_A": 5.0, "c_over_a": 1.532, "mean_u": 0.4, "least_and_most_buckling_of_a_column_A": [0.11, 0.68], "volume_per_cation_site_A3": 23.08, "by_element": {"Al": {"coordination": 3.8, "bond_A": 1.888, "bader_charge_e": 2.49}, "Mg": {"coordination": 3.8, "bond_A": 2.062, "bader_charge_e": 1.69}, "Mo": {"coordination": 3.8, "bond_A": 1.872, "bader_charge_e": 2.23}, "N": {"coordination": 3.6, "bond_A": 1.929, "bader_charge_e": -2.16}}}, "r²SCAN": {"a_A": 3.267, "c_A": 5.026}, "PBEsol": {"a_A": 3.276, "c_A": 4.99}, "LDA": {"a_A": 3.253, "c_A": 4.912}, "gap_eV": {"r²SCAN+rVV10": 0.0, "r²SCAN": 0.0, "PBEsol": 0.0, "LDA": 0.0, "HSE06": 0.4}}, "layered hexagonal (held flat)": {"r²SCAN+rVV10": {"a_A": 3.408, "c_A": 4.289, "c_over_a": 1.258, "mean_u": 0.5, "least_and_most_buckling_of_a_column_A": [0.0, 0.0], "volume_per_cation_site_A3": 21.57, "by_element": {"Al": {"coordination": 4.3, "bond_A": 1.944, "bader_charge_e": 2.51}, "Mg": {"coordination": 4.6, "bond_A": 2.09, "bader_charge_e": 1.7}, "Mo": {"coordination": 4.3, "bond_A": 1.94, "bader_charge_e": 2.2}, "N": {"coordination": 4.3, "bond_A": 1.988, "bader_charge_e": -2.17}}, "moment_muB": -2.0}, "r²SCAN": {"a_A": 3.413, "c_A": 4.298}, "PBEsol": {"a_A": 3.42, "c_A": 4.28}, "LDA": {"a_A": 3.392, "c_A": 4.235}, "gap_eV": {"r²SCAN+rVV10": 0.06, "r²SCAN": 0.06, "PBEsol": 0.0, "LDA": 0.0, "HSE06": 0.56}, "last_filled_and_first_empty_levels'_shifts_from_the_wurtzite_phase_eV": {"HSE06": [-0.24, -0.08]}}, "rock salt": {"search": "PET-MAD relaxed 51 starts, of which 51 kept this phase, and r²SCAN+rVV10 refined 2.", "r²SCAN+rVV10": {"a_A": 4.194, "volume_per_cation_site_A3": 18.45, "by_element": {"Al": {"coordination": 5.5, "bond_A": 2.039, "bader_charge_e": 2.53}, "Mg": {"coordination": 5.8, "bond_A": 2.148, "bader_charge_e": 1.71}, "Mo": {"coordination": 4.8, "bond_A": 1.97, "bader_charge_e": 2.34}, "N": {"coordination": 5.5, "bond_A": 2.068, "bader_charge_e": -2.2}}}, "r²SCAN": {"a_A": 4.202}, "PBEsol": {"a_A": 4.199}, "LDA": {"a_A": 4.16}, "gap_eV": {"r²SCAN+rVV10": 0.78, "r²SCAN": 0.83, "PBEsol": 0.57, "LDA": 0.48, "HSE06": 1.43}, "last_filled_and_first_empty_levels'_shifts_from_the_wurtzite_phase_eV": {"HSE06": [-0.35, 0.67]}}, "zinc blende": {"search": "PET-MAD relaxed 51 starts, of which 51 kept this phase, and r²SCAN+rVV10 refined 2.", "r²SCAN+rVV10": {"a_A": 4.537, "volume_per_cation_site_A3": 23.35, "by_element": {"Al": {"coordination": 3.7, "bond_A": 1.889, "bader_charge_e": 2.48}, "Mg": {"coordination": 3.8, "bond_A": 2.057, "bader_charge_e": 1.69}, "Mo": {"coordination": 3.8, "bond_A": 1.86, "bader_charge_e": 2.22}, "N": {"coordination": 3.6, "bond_A": 1.93, "bader_charge_e": -2.15}}}, "r²SCAN": {"a_A": 4.545}, "PBEsol": {"a_A": 4.546}, "LDA": {"a_A": 4.506}, "gap_eV": {"r²SCAN+rVV10": 0.59, "r²SCAN": 0.59, "PBEsol": 0.49, "LDA": 0.46, "HSE06": 1.2}, "last_filled_and_first_empty_levels'_shifts_from_the_wurtzite_phase_eV": {"HSE06": [-0.07, 0.73]}}}, "r²SCAN+rVV10_structure_of_the_wurtzite_phase": {"cell_A": [[9.794, 0.0, 0.0], [0.0, 11.31, 0.0], [0.0, 0.0, 10.0]], "fractional_positions": {"Al": "0.9997 0.0059 0.0069; 0.1579 0.2469 0.0014; 0.9931 0.0047 0.5013; 0.1599 0.2423 0.5025; 0.9913 0.1688 0.7548; 0.1580 0.4158 0.7534; 0.9956 0.6767 0.2633; 0.9851 0.5014 0.5082; 0.9865 0.6625 0.7577; 0.3348 0.1675 0.2626; 0.5125 0.4163 0.2594; 0.5093 0.2487 0.4443; 0.4972 0.9167 0.2568; 0.5159 0.9179 0.7483; 0.8378 0.2546 0.0071; 0.6706 0.0035 0.5025; 0.8320 0.2509 0.5066; 0.6798 0.1606 0.7489; 0.8357 0.4111 0.7519; 0.6792 0.5036 0.0044; 0.8449 0.9078 0.2564; 0.6719 0.5014 0.4938; 0.8291 0.7405 0.4998; 0.6677 0.6741 0.7542", "Mg": "0.9918 0.1619 0.2549; 0.9908 0.5014 0.9924; 0.1534 0.7538 0.0187; 0.1650 0.9211 0.2660; 0.1557 0.7509 0.4767; 0.3316 0.9964 0.0119; 0.5091 0.2472 0.0213; 0.3426 0.0043 0.4808; 0.5080 0.7475 0.9923; 0.3369 0.6803 0.2734; 0.3392 0.4950 0.4922; 0.5110 0.7560 0.4998; 0.3337 0.6737 0.6924; 0.6809 0.1649 0.2527; 0.8234 0.4153 0.2567; 0.8357 0.7438 0.0047; 0.6604 0.6709 0.2493; 0.8257 0.9066 0.7375", "Mo": "0.1619 0.4129 0.2567; 0.1544 0.9185 0.7286; 0.3334 0.1691 0.7477; 0.5019 0.4136 0.7440; 0.3327 0.4939 0.0025; 0.6751 0.0008 0.0004", "N": "0.9920 0.9950 0.1892; 0.1765 0.2555 0.1904; 0.9964 0.1688 0.4645; 0.1482 0.4070 0.4433; 0.9963 0.0091 0.6989; 0.1628 0.2497 0.6991; 0.0014 0.1700 0.9429; 0.1743 0.4069 0.9423; 0.0197 0.4977 0.2022; 0.1564 0.7471 0.2228; 0.9841 0.6532 0.4480; 0.1580 0.9312 0.4881; 0.0014 0.4937 0.6993; 0.1420 0.7619 0.7058; 0.0035 0.6650 0.9360; 0.1562 0.9304 0.9206; 0.3421 0.0131 0.2132; 0.4926 0.2538 0.2274; 0.3310 0.1867 0.4561; 0.5165 0.4122 0.4497; 0.3420 0.0092 0.7107; 0.5059 0.2453 0.7158; 0.3220 0.1763 0.9304; 0.5019 0.4213 0.9361; 0.3323 0.4878 0.1989; 0.4932 0.7665 0.1924; 0.3327 0.6654 0.4825; 0.5200 0.9285 0.4399; 0.3340 0.4785 0.7073; 0.5111 0.7608 0.7166; 0.3237 0.6396 0.9529; 0.5155 0.9328 0.9382; 0.6731 0.9885 0.1840; 0.8387 0.2540 0.1856; 0.6732 0.1678 0.4597; 0.8313 0.4128 0.4668; 0.6609 0.0086 0.6927; 0.8339 0.2494 0.7002; 0.6794 0.1637 0.9432; 0.8206 0.4076 0.9367; 0.6519 0.4949 0.1847; 0.8414 0.7521 0.2070; 0.6749 0.6564 0.4557; 0.8355 0.9177 0.4517; 0.6594 0.4939 0.6983; 0.8316 0.7338 0.6898; 0.6709 0.6509 0.9357; 0.8340 0.9303 0.9455"}}, "notes_on_the_results": {"doubts": ["In the wurtzite phase our DFT code warned of changed_order.", "In r²SCAN+rVV10 the wurtzite phase has almost no gap, for which these k-points are few.", "The search for electronic states lowered the layered phase by 0.16 eV a cell in r²SCAN+rVV10, 0.16 eV a cell in r²SCAN, 0.04 eV a cell in PBEsol and 0.55 eV a cell in HSE06. The lower energy is used, but the atoms weren't relaxed again in that state.", "In r²SCAN+rVV10 the layered phase has almost no gap, for which these k-points are few.", "In the r²SCAN+rVV10 relaxation's own k-point and electronic state, the layered phase lies at 15.3 meV per formula unit, and not 13.1."]}, "run_times": ["one phase's search with PET-MAD, and its r²SCAN+rVV10 relaxations in our DFT code, 6 runs (96 atoms): 215 to 815 s each on 8 vCPUs (AMD EPYC, Intel Xeon).", "one route's r²SCAN+rVV10 relaxations and elastic bands in our DFT code, with starts and steps from PET-MAD (96 atoms): 1,998 s on 8 vCPUs (Intel Xeon).", "r²SCAN+rVV10 single points in our DFT code, with a search for lower electronic states and Bader charges (96 atoms): 4,281 s on 8 vCPUs (Intel Xeon).", "the phases, bands and saddle relaxed again in r²SCAN, in our DFT code, with steps from PET-MAD (96 atoms): 1,344 s on 8 vCPUs (Intel Xeon).", "r²SCAN single points in our DFT code, with a search for lower electronic states (96 atoms): 6,737 s on 8 vCPUs (Intel Xeon).", "the phases, bands and saddle relaxed again in PBEsol, in our DFT code, with steps from PET-MAD (96 atoms): 1,171 s on 8 vCPUs (Intel Xeon).", "PBEsol single points in our DFT code, with a search for lower electronic states (96 atoms): 928 s on 8 vCPUs (AMD EPYC).", "the phases, bands and saddle relaxed again in LDA, in our DFT code, with steps from PET-MAD (96 atoms): 685 s on 8 vCPUs (Intel Xeon).", "LDA single points in our DFT code, with a search for lower electronic states (96 atoms): 868 s on 8 vCPUs (AMD EPYC 9755).", "HSE06 single points in our DFT code, with a search for lower electronic states (96 atoms): 330 s on one H100."]}